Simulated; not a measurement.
{"formula": "Cu2PtCl6", "space_group": "R-3", "property": "refractive index and optical absorption", "method": {"name": "r²SCAN+rVV10 by independent particles, moved to HSE06's gap, without excitons, local fields, phonons or spin–orbit coupling", "program": "dft", "known_error": "In our tests on 54 crystals with direct gaps over 1.2 eV, it missed the refractive index measured below the gap by 3% on average, while Abbe numbers were about a quarter too high, and absorption near the edge was often only half the measured."}, "notes": ["Local fields would lower the index and the absorption most for light polarised perpendicular to its layers. In our tests on four layered semiconductors, that index less the one within the layers was 0.2 to 0.6 too high, so a large birefringence may be half the real one, and a small one many times too small or of the wrong sign. If p, d or f levels of Pt form a band edge, spin–orbit coupling mixes them, which can brighten a weak or forbidden transition, though not one that parity forbids.", "The onsets share the error of HSE06's gap. We have no test on such crystals, and in our tests on nine compounds of Pd, Pt or Ir without moments, none an oxide, fluoride or chloride, HSE06 missed the measured gap by 0.3 eV on average, either way.", "Coordinates of k are in the reciprocal axes of the conventional cell.", "The remaining notes are on the crystal's structure and ground state.", "r²SCAN binds monovalent Cu in halides too weakly against divalent Cu and the metal, by 0.3 to 0.5 eV for each Cu atom in our tests against measurement. So it makes the real CuCl, CuBr and CuI unstable, and halides with less Cu too stable.", "r²SCAN+rVV10 puts Cu's and Ag's filled d levels too high, so such a compound's gap is typically 1 to 2 eV too narrow, and can close."], "values": {"refractive_index_at_long_wavelengths": 2.58, "electronic_permittivity": 6.66, "refractive_index_at_589_nm": 4.67, "refractive_index_at_589_nm_by_polarisation": {"across c": 5.21, "along c": 3.32}, "birefringence_at_long_wavelengths": 0.431, "birefringence_at_589_nm": 1.895, "abbe_number": null, "onset_of_direct_absorption_at_1_per_μm_eV": 2.09, "onset_above_band_gap_eV": 0.12, "onset_of_direct_absorption_at_10_per_μm_eV": 2.1, "direct_absorption_at_589_nm_per_μm": 11, "efficiency_of_an_ideal_solar_cell_0.5_μm_thick_by_direct_absorption_percent": 19.0}, "structure": {"cell": {"a": 6.171, "c": 17.107}, "sites": [["Cu", "6c", 0, 0, 0.2584], ["Pt", "3a", 0, 0, 0], ["Cl", "18f", -0.0169, 0.3024, 0.9199]], "relaxed_in": "r²SCAN+rVV10", "starting_structure": "a calculated one, made by putting other elements into a structure from the Materials Project or the Crystallography Open Database and relaxing it with the learned potential PET-OMat"}, "ground_state": {"method": "r²SCAN+rVV10", "program": "dft", "energy_above_hull_meV_per_atom": 29, "magnetic_order": "none"}, "notes_on_the_results": {"notes": ["Every transition is moved up by 1.01 eV, which makes the least direct gap 2.09 eV, as in HSE06. The band gap in HSE06 is 1.97 eV, and without phonons nothing is absorbed between the two.", "The transition across r²SCAN+rVV10's least direct gap, at a point near k = (0.19, 0.2, 1.03), is weak: its Kane energy 2|p|²/m is 0.35 eV, as a mean over polarisations (0.49 across c and 0.09 along c). That is summed over the 2 transitions within about 0.03 eV of the lowest. No transition at that point up to 3.0 eV higher has a mean Kane energy of 1 eV. But absorption is strong just above that gap, so the transition across the least direct gap doesn't describe the edge.", "Up to 9 eV, the mean ε₂, smoothed by 0.1 eV, has 5 peaks, of which the lowest in energy and the most prominent are 14 at 2.4 eV, 4.3 at 5.0 eV, 2.7 at 5.8 eV and 5.2 at 7.1 eV.", "Light of 589 nm lies above the direct gap, so the index there is the real part of a complex one, which we haven't tested and which can change fast with the wavelength. The mean index doesn't rise from 656 nm to 486, where it is 3.36 and 2.69, so it has no Abbe number.", "Sunlight (AM1.5G) offers 15.3 mA/cm² above the band gap of 1.97 eV, of which a film 500 nm thick on a mirror, with no reflection at its front, absorbs 12.4 by direct transitions. With only the radiative loss of a perfect absorber with that gap, a film's efficiency would be 19.0%."]}, "run_times": {"this_property": ["HSE06 single point with band energies (9 atoms, 98 k-points, bands at 6 k-points): 37 s on 16 vCPUs (Intel Xeon).", "r²SCAN+rVV10 single point with independent-particle optics (9 atoms, 98 k-points, 91 bands, k·p interpolation between the k-points): 42 s on 4 vCPUs (Intel Xeon).", "r²SCAN+rVV10 single point with independent-particle optics (9 atoms, 98 k-points, 1 k-point for the optics, 19 empty bands): 33 s on 4 vCPUs (Intel Xeon).", "Together these used 15 vCPU-minutes."]}}